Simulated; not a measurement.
{"formula": "KHgFe2I8", "space_group": "P-1", "property": "magnetic ground state among collinear orders", "method": {"name": "r²SCAN+U+rVV10 (U = 2.5 eV on Fe)", "program": "dft", "known_error": "On oxides and halides with a U in our tests, it told rightly whether a magnet has a net moment or is an antiferromagnet in 158 of 184, missed measured ordered moments by 0.3 μB on average, and gave an order to 10 of 11 that really have none. Its competing phases and elements may have used any of our builds. Put on one zero, their energies agreed within 0.13 meV per atom in nine of ten, but about one magnetic run in fifty ended in another state."}, "notes": ["The moments are spins alone, and a site's is that within a sphere whose radius is about 0.4 of its atom's shortest bond.", "A label such as I3 counts that element's sites, in the structure's order.", "The values with spin–orbit coupling rest on a further run, with no atom moved and the spins started along c. All the others leave it out.", "With a U, an order of the d orbitals can distort a crystal far more than it really does."], "caution": "Some of these results are doubtful; see the notes after them.", "structure": {"cell": {"a": 6.991, "b": 7.246, "c": 10.378, "alpha": 89.92, "beta": 84.9, "gamma": 62.86}, "sites": [["K", "1a", 0, 0, 0], ["Hg", "1b", 0, 0, 0.5], ["Fe", "2i", 0.3295, 0.3218, 0.7505], ["I", "2i", 0.0282, 0.6778, 0.3113], ["I", "2i", 0.3201, 0.673, 0.6824], ["I", "2i", 0.3355, 0.3132, 0.9979], ["I", "2i", 0.3443, 0.0298, 0.3391]], "relaxed_in": "r²SCAN+U+rVV10 (U = 2.5 eV on Fe)", "starting_structure": "a calculated one from the Alexandria database"}, "values": {"magnetic_order": "antiferromagnetic", "kind_of_order_is_decided_in_this_method": false, "net_moment_μB_per_formula_unit": 0.0, "site_moments_μB": {"Fe": [3.66, -3.66], "I3": [0.08, -0.08], "I4": [0.07, -0.07], "I2": [0.07, -0.07], "I1": [0.06, -0.06]}, "with_spin_orbit": {"sizes_of_spin_moments_μB": {"Fe": 3.63}}, "without_it_on_the_same_k_points": {"sizes_of_spin_moments_μB": {"Fe": 3.66}}, "list_of_orders": [{"order": "the ground state's order (spins opposed in 1/3 of the Fe–Fe pairs at 6.64 Å and 2/3 at 7.25 Å)", "energy_meV_per_magnetic_atom": -79}, {"order": "spins opposed in half of the Fe–Fe pairs at 6.64 Å and 2/3 at 7.25 Å", "energy_meV_per_magnetic_atom": -79}, {"order": "spins opposed in 2/3 of the Fe–Fe pairs at 6.64 Å and 2/3 at 7.25 Å", "energy_meV_per_magnetic_atom": -66}, {"order": "parallel spins", "energy_meV_per_magnetic_atom": 0}, {"order": "spins opposed in all of the Fe–Fe pairs at 6.64 Å and none at 7.25 Å", "energy_meV_per_magnetic_atom": 8.2}]}, "ground_state": {"method": "r²SCAN+U+rVV10", "program": "dft", "energy_above_hull_meV_per_atom": 103}, "notes_on_the_results": {"notes": ["By their coarse meshes of k-points, the list's energies can be several meV off.", "The crystal's relaxation began in space group P-3 with 12 atoms in the primitive cell, and didn't keep that symmetry.", "The magnetic order is undecided, since the states that were compared may fill their orbitals differently. The values are for the one that ends lowest. Spins are opposed in all of the Fe–Fe pairs at 6.30 Å and in none at 6.49 Å. The spins form (100) layers 2.1 to 4.1 Å apart, two up and two down. With its spins parallel, the net moment is 9.00 μB per formula unit, which counts the spin outside the spheres too.", "This is the lowest state found from 11 collinear starts. The list's distances and energies, per Fe, are from rougher runs with fewer k-points, on the structure relaxed from parallel spins. With the two compared states relaxed and with the full k-points, this state lies 97 meV per Fe below parallel spins. The list leaves out further states, from −64 up.", "This order drops a symmetry axis through the Fe ions, whose partly filled d level can then take a filling of its orbitals that parallel spins may have missed. So its difference from parallel spins may not be a coupling of the spins, and the order is in doubt.", "The electrons with a U may settle in several states, and this is the lowest that a search found in this cell. The orbitals with a U have less symmetry than the starting structure, and the atoms were free to follow.", "The ground state's Fermi level lies about 0.3 eV below a gap of about 1.0 eV, with 2 holes between them for every 24 atoms.", "The crystal comes out as a metal with its U, which suits insulators: a U favours moments, and an order of charges or orbitals that would open a gap can be missed."]}}